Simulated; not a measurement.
{"material": "amorphous SiO₂/largely crystalline HfO₂ with an oxide layer of 75% B and 25% Nb", "family": "dipole layers between amorphous silica and largely crystalline hafnia", "design": {"dopant": "Nb", "codopant": "B", "share": 75}, "added_cations_1e14_per_cm2": {"B": 5.44, "Nb": 1.81}, "method": "Learned potentials made this structure. NEP89 quenched the two films, and PET-MAD relaxed them, and then, with every mass set to 25 u, melted the middle of the stack at 5000 K, held it at 3200 K for 4.5 ps, cooled it to 1400 K in 9 ps and then to 100 K, and relaxed it. r²SCAN at 500 eV (PAW, Γ point, dipole correction) then relaxed it for up to 12 steps, towards 0.12 eV/Å. Atoms tagged 0 stayed where the potentials put them, and those tagged 2 moved as one body. The undoped stacks' and crystalline oxides' values were calculated beforehand in the DFT code, with the same PAW files. A threshold shift is the vacuum step of a blank, which is the same stack with a layer of HfO₂, less this stack's.", "check_against_measurements": "This method missed its check: for six elements, differences between mean shifts were 0.32 V off, where 0.25 was allowed and predicting no change gives 0.44. That supports a large change's direction, and not its size. The other quantities are unchecked. No measured shift was compared for B. No measured shift was compared for Nb.", "limits": "There is no silicon channel, gate metal or fixed charge, and the layer was put at the interface by hand. The potentials have no explicit long-range electrostatics. PET-MAD's energies favour large dipoles more than r²SCAN's do, so it probably exaggerates differences between layers. The slab's free faces can set its gap. The melt's height is fixed by an assumed volume for each oxide, which the added thickness mostly repeats.", "note": "This is one small glass. Its step scatters from glass to glass by 0.6 to 1.2 V, depending on the layer, so only the mean of many is a prediction. A state's shares are as the DFT code divides it among the atoms, and another division would give other shares.", "zero_of_the_shifts": "The blank only adds HfO₂ to HfO₂, which should shift nothing, yet its vacuum step lies 0.26 ± 0.05 V from that of the stack with no layer, for an unknown cause. So the zero of these shifts is unsure by about that much, and those from the blank were mostly more negative than the measured ones. This layer's mean shift is negative from the blank and positive from the stack with no layer, so the calculation doesn't show which way it moves a threshold.", "threshold_shift_of_all_cells_V": {"mean": -0.099, "standard_error": 0.079, "cells": 126, "mean_from_the_stack_with_no_layer": 0.168}, "r2SCAN": {"vacuum_step_hafnia_less_silica_eV": 0.087, "slab_gap_eV": 3.238, "highest_filled_state_shares": {"O": 0.93, "Si": 0.0, "Hf": 0.04, "Nb": 0.0, "B": 0.03}, "lowest_empty_state_shares": {"O": 0.32, "Si": 0.01, "Hf": 0.05, "Nb": 0.62, "B": 0.0}, "threshold_shift_V": -1.671, "largest_force_left_eV_per_angstrom": 0.094, "dopants": {"B": {"effective_coordination_number": 3.13, "oxygen_bond_angstrom": 1.385, "share_of_its_oxygens_on_Si": 0.29, "share_of_its_oxygens_on_Hf": 0.59}, "Nb": {"effective_coordination_number": 5.0, "oxygen_bond_angstrom": 1.968, "share_of_its_oxygens_on_Si": 0.09, "share_of_its_oxygens_on_Hf": 0.91}}, "Si_O_Si_bridges": 43, "oxygens_on_one_Si": 9, "O_O_bonds": 0}, "structure_from_the_learned_potentials": {"cell_angstrom": [10.5, 10.5, 29.0], "elements": "O O Si O O O O Si O O O Si O O O Si O Si Si O O O O O O O Si O Si Si O O O Si O O Si O Si O Si O O O O Si O O Si O Si O O O O Si O O Si O O Si Si O O Si Si O Si Si O O O Hf O Hf O Hf Hf Hf Hf Hf O O O O O Hf O O O O O O O Hf O Hf O Hf O Hf O O Hf O Hf O Hf O O O Hf O O O O Hf O O O O O Hf O Hf Hf O O O Hf O Hf O O O O Hf O Hf O O O O O Nb O O O O Nb B O O O B B B O O B O O O B O", "tags": "0111011001111001111101001101100101010000011001100000110001111011000011011112221212222212111212112221222111221211112221221212112112111111222221211111111111111111111111", "positions_angstrom": [[8.967, 6.445, 8.335], [5.589, 8.147, 15.854], [2.872, 2.97, 11.494], [5.072, 6.471, 10.079], [9.405, 0.626, 8.221], [7.916, 7.472, 13.403], [9.487, 4.826, 10.518], [9.169, 3.607, 6.466], [5.308, 5.463, 5.507], [1.962, 6.067, 14.609], [7.517, 9.67, 12.46], [7.29, 8.113, 12.075], [3.701, 6.024, 12.433], [7.286, 8.563, 8.099], [1.901, 3.538, 7.748], [1.835, 10.47, 10.955], [8.217, 0.305, 10.317], [2.035, 4.376, 9.094], [9.581, 10.375, 9.595], [2.721, 9.609, 9.894], [4.008, 9.13, 7.588], [3.597, 4.716, 9.208], [6.119, 5.39, 7.94], [0.86, 5.498, 9.008], [4.448, 2.985, 10.964], [10.06, 3.342, 12.632], [3.455, 10.267, 8.583], [7.862, 1.868, 12.33], [2.191, 6.253, 13.018], [6.698, 5.622, 6.388], [3.082, 10.198, 5.426], [0.411, 0.394, 10.367], [2.336, 0.606, 7.759], [7.356, 0.524, 11.648], [7.866, 4.524, 6.041], [2.934, 1.256, 11.115], [9.377, 0.523, 6.594], [7.292, 7.122, 6.032], [1.704, 3.716, 6.145], [3.676, 7.601, 5.292], [1.979, 0.696, 6.164], [1.269, 5.332, 12.039], [5.698, 7.796, 12.116], [3.804, 6.419, 7.472], [4.608, 0.813, 9.106], [6.385, 4.503, 13.765], [0.266, 1.605, 19.882], [8.884, 2.026, 6.142], [8.414, 7.812, 9.009], [9.402, 3.874, 8.051], [4.685, 5.792, 8.663], [0.396, 0.261, 6.017], [1.79, 3.414, 10.388], [6.159, 5.2, 12.281], [2.661, 4.949, 5.582], [9.754, 5.168, 8.956], [0.123, 4.007, 5.784], [7.68, 3.516, 16.596], [8.773, 2.667, 13.373], [2.633, 3.311, 13.002], [7.836, 7.677, 10.566], [7.172, 8.71, 6.465], [10.226, 4.839, 11.978], [5.765, 0.691, 11.378], [8.358, 9.813, 6.096], [4.127, 9.036, 5.971], [3.829, 6.07, 5.889], [2.122, 2.226, 5.589], [5.123, 6.334, 11.72], [4.608, 1.418, 10.602], [5.762, 9.239, 5.799], [9.7, 8.795, 9.247], [0.325, 4.473, 20.1], [9.106, 0.517, 19.573], [9.525, 5.962, 12.837], [3.825, 9.344, 22.173], [0.323, 5.463, 23.653], [2.072, 1.508, 23.276], [9.189, 4.635, 16.144], [7.32, 4.1, 22.183], [5.623, 5.854, 19.657], [2.073, 6.76, 23.281], [9.063, 5.51, 21.701], [7.325, 7.908, 23.708], [9.06, 0.26, 21.69], [0.322, 7.906, 23.704], [9.485, 5.041, 18.008], [0.322, 4.097, 22.178], [7.436, 6.898, 20.185], [3.284, 6.812, 16.461], [0.179, 9.58, 19.986], [5.575, 8.23, 21.892], [9.625, 10.428, 17.52], [2.072, 5.509, 21.698], [3.909, 6.913, 19.536], [3.744, 2.761, 14.608], [7.32, 2.655, 23.706], [7.322, 9.346, 22.173], [9.069, 2.984, 21.889], [0.504, 3.193, 18.545], [9.072, 8.23, 21.889], [0.321, 9.345, 22.175], [7.317, 0.213, 23.647], [7.221, 1.339, 19.739], [9.307, 6.088, 19.675], [0.647, 6.99, 19.339], [9.068, 1.51, 23.275], [5.571, 2.984, 21.892], [2.354, 5.774, 19.637], [5.574, 5.512, 21.7], [3.792, 10.025, 20.058], [3.614, 0.928, 13.812], [5.211, 6.331, 16.484], [7.212, 1.11, 16.882], [3.824, 0.21, 23.646], [2.074, 2.981, 21.886], [0.323, 2.653, 23.699], [0.282, 8.487, 17.951], [5.57, 0.261, 21.688], [3.823, 7.905, 23.703], [7.271, 4.289, 19.97], [2.073, 8.23, 21.889], [8.789, 7.778, 18.496], [5.574, 6.759, 23.286], [5.477, 4.653, 17.987], [6.932, 2.99, 18.473], [5.57, 1.506, 23.276], [4.723, 10.289, 15.466], [1.816, 9.676, 17.961], [0.314, 0.213, 23.646], [5.581, 0.102, 19.318], [9.016, 2.311, 18.401], [1.961, 0.312, 19.536], [5.5, 3.173, 13.876], [3.847, 4.365, 20.069], [7.219, 9.253, 19.682], [7.319, 5.463, 23.663], [9.071, 6.761, 23.285], [3.819, 2.653, 23.706], [3.823, 4.097, 22.18], [2.07, 0.258, 21.693], [5.298, 9.724, 17.64], [3.822, 5.463, 23.655], [4.02, 4.28, 16.04], [0.975, 7.35, 16.44], [3.704, 3.288, 17.694], [1.781, 7.776, 12.669], [3.134, 9.097, 14.118], [7.961, 3.977, 13.923], [2.297, 2.15, 18.712], [8.891, 1.475, 16.539], [5.212, 9.342, 16.337], [1.664, 10.031, 12.46], [3.272, 2.013, 16.431], [9.062, 6.319, 15.123], [8.841, 6.589, 13.827], [7.416, 7.858, 19.063], [2.081, 6.773, 15.856], [6.362, 7.174, 18.204], [2.105, 4.537, 18.024], [3.836, 10.271, 14.46], [10.454, 3.074, 16.467], [9.108, 1.676, 14.606], [6.159, 5.573, 14.926], [2.223, 8.964, 13.131], [5.08, 2.088, 18.555]]}, "structure_after_r2SCAN": {"cell_angstrom": [10.5, 10.5, 29.0], "elements": "O O Si O O O O Si O O O Si O O O Si O Si Si O O O O O O O Si O Si Si O O O Si O O Si O Si O Si O O O O Si O O Si O Si O O O O Si O O Si O O Si Si O O Si Si O Si Si O O O Hf O Hf O Hf Hf Hf Hf Hf O O O O O Hf O O O O O O O Hf O Hf O Hf O Hf O O Hf O Hf O Hf O O O Hf O O O O Hf O O O O O Hf O Hf Hf O O O Hf O Hf O O O O Hf O Hf O O O O O Nb O O O O Nb B O O O B B B O O B O O O B O", "tags": "0111011001111001111101001101100101010000011001100000110001111011000011011112221212222212111212112221222111221211112221221212112112111111222221211111111111111111111111", "positions_angstrom": [[8.967, 6.445, 8.335], [5.632, 7.917, 15.656], [2.839, 2.919, 11.468], [5.097, 6.5, 10.046], [9.405, 0.626, 8.221], [8.006, 7.433, 13.4], [9.474, 4.808, 10.506], [9.169, 3.607, 6.466], [5.308, 5.463, 5.507], [2.03, 5.879, 14.506], [7.528, 9.641, 12.474], [7.337, 8.073, 12.1], [3.741, 5.96, 12.346], [7.286, 8.563, 8.099], [1.901, 3.538, 7.748], [1.816, 10.422, 10.943], [8.154, 0.142, 10.246], [2.029, 4.37, 9.098], [9.572, 10.334, 9.573], [2.705, 9.581, 9.868], [4.008, 9.13, 7.588], [3.584, 4.738, 9.225], [6.119, 5.39, 7.94], [0.86, 5.498, 9.008], [4.414, 2.949, 10.936], [10.126, 3.272, 12.558], [3.455, 10.267, 8.583], [7.929, 1.831, 12.13], [2.233, 6.161, 12.939], [6.698, 5.622, 6.388], [3.082, 10.198, 5.426], [0.38, 0.357, 10.379], [2.336, 0.606, 7.759], [7.348, 0.451, 11.597], [7.866, 4.524, 6.041], [2.91, 1.206, 11.096], [9.377, 0.523, 6.594], [7.292, 7.122, 6.032], [1.704, 3.716, 6.145], [3.676, 7.601, 5.292], [1.979, 0.696, 6.164], [1.306, 5.274, 11.932], [5.752, 7.732, 12.134], [3.804, 6.419, 7.472], [4.608, 0.813, 9.106], [6.421, 4.375, 13.628], [0.342, 1.302, 19.708], [8.884, 2.026, 6.142], [8.414, 7.812, 9.009], [9.402, 3.874, 8.051], [4.685, 5.792, 8.663], [0.396, 0.261, 6.017], [1.777, 3.348, 10.339], [6.208, 5.126, 12.166], [2.661, 4.949, 5.582], [9.754, 5.168, 8.956], [0.123, 4.007, 5.784], [7.783, 3.275, 16.43], [8.822, 2.562, 13.238], [2.6, 3.23, 12.979], [7.873, 7.665, 10.57], [7.172, 8.71, 6.465], [10.257, 4.788, 11.943], [5.754, 0.64, 11.372], [8.358, 9.813, 6.096], [4.127, 9.036, 5.971], [3.829, 6.07, 5.889], [2.122, 2.226, 5.589], [5.175, 6.291, 11.68], [4.596, 1.381, 10.616], [5.762, 9.239, 5.799], [9.728, 8.768, 9.189], [0.398, 4.164, 19.93], [9.177, 0.228, 19.412], [9.598, 5.898, 12.844], [3.891, 8.99, 21.993], [0.389, 5.109, 23.473], [2.138, 1.154, 23.096], [9.291, 4.383, 16.004], [7.386, 3.746, 22.003], [5.702, 5.532, 19.501], [2.139, 6.406, 23.101], [9.129, 5.157, 21.521], [7.391, 7.554, 23.528], [9.126, -0.094, 21.51], [0.388, 7.552, 23.523], [9.569, 4.75, 17.861], [0.388, 3.743, 21.998], [7.494, 6.575, 20.03], [3.319, 6.627, 16.387], [0.249, 9.273, 19.804], [5.641, 7.876, 21.712], [9.65, 10.142, 17.338], [2.138, 5.156, 21.517], [3.984, 6.579, 19.377], [3.804, 2.644, 14.53], [7.386, 2.301, 23.525], [7.388, 8.992, 21.993], [9.135, 2.63, 21.709], [0.575, 2.892, 18.383], [9.138, 7.876, 21.709], [0.387, 8.991, 21.994], [7.383, -0.141, 23.467], [7.301, 1.025, 19.556], [9.377, 5.788, 19.531], [0.713, 6.699, 19.203], [9.134, 1.156, 23.095], [5.637, 2.63, 21.711], [2.399, 5.482, 19.478], [5.64, 5.158, 21.519], [3.857, 9.699, 19.861], [3.708, 0.819, 13.682], [5.246, 6.142, 16.378], [7.272, 0.887, 16.717], [3.89, -0.144, 23.466], [2.14, 2.627, 21.706], [0.389, 2.3, 23.518], [0.31, 8.223, 17.827], [5.636, -0.093, 21.507], [3.889, 7.551, 23.523], [7.338, 3.96, 19.805], [2.139, 7.877, 21.709], [8.844, 7.485, 18.356], [5.64, 6.405, 23.106], [5.574, 4.338, 17.823], [7.011, 2.69, 18.293], [5.636, 1.152, 23.096], [4.94, 10.118, 15.227], [1.835, 9.431, 17.759], [0.38, -0.141, 23.466], [5.65, -0.195, 19.154], [9.092, 2.018, 18.224], [2.042, 0.014, 19.356], [5.525, 3.052, 13.701], [3.902, 4.02, 19.849], [7.266, 8.931, 19.539], [7.385, 5.11, 23.483], [9.137, 6.407, 23.105], [3.885, 2.299, 23.525], [3.889, 3.743, 22.0], [2.136, -0.096, 21.513], [5.387, 9.499, 17.436], [3.888, 5.109, 23.475], [4.044, 4.115, 15.948], [0.985, 7.055, 16.336], [3.794, 3.052, 17.609], [1.79, 7.685, 12.638], [3.187, 9.007, 14.037], [7.996, 3.86, 13.782], [2.38, 1.866, 18.547], [8.959, 1.212, 16.363], [5.325, 9.138, 16.127], [1.651, 9.936, 12.429], [3.464, 1.768, 16.307], [9.035, 6.143, 15.115], [8.876, 6.491, 13.834], [7.475, 7.56, 18.925], [2.125, 6.554, 15.771], [6.414, 6.894, 18.047], [2.15, 4.255, 17.862], [3.954, 10.158, 14.318], [10.537, 2.787, 16.306], [9.132, 1.515, 14.42], [6.182, 5.406, 14.808], [2.244, 8.874, 13.089], [5.161, 1.801, 18.433]]}, "run_times": ["melt and quench of 2 cells with the learned potential PET-MAD, 64 runs (166 atoms): 2,622 to 7,358 s each on 4 vCPUs (AMD EPYC, Intel Xeon).", "r²SCAN relaxation, 128 runs (166 atoms): 108 to 1,376 s each on 16 vCPUs (AMD EPYC, Intel Xeon).", "HSE06 single point, 4 runs (166 atoms): 600 to 848 s each on 16 vCPUs (AMD EPYC, Intel Xeon)."]}